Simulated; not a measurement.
{"formula": "CdSc2Se4", "space_group": "Fd-3m", "property": "point defect", "of": {"defect": "Co on Sc's site"}, "method": {"name": "r²SCAN+rVV10 supercell at one k-point, searched from several starting structures in PBEsol, corrected for its size, and set against HSE06's band edges", "program": "VASP 6.6.1, with our DFT code for the band edges and the permittivity, and pydefect 0.10.1 for the correction", "known_error": "Twenty-nine levels of Ti to Cu, nearly all in tetrahedral semiconductors, were 0.2 eV from measured ones on average, but both in gaps of over 3.5 eV were 0.8 too high; formation energies were 0.5 eV off for Schottky and Frenkel pairs, nearly all in halides, and a like calculation of neutral oxygen vacancies was 0.8 eV off."}, "notes": ["Charges from +2 to −2 were calculated, in a supercell of 56 atoms whose images lie 11.2 Å apart. There, at one mean-value k-point, away from Γ, VASP relaxed 22 defect structures with PBEsol, and then, with r²SCAN+rVV10, the best at each charge that the defect held. A relaxation stops, often at its first step in the second functional, once it is predicted to gain under 4 meV more in the first or 8 meV in the second, and that gain is counted. One that runs out of steps may have up to 50 meV left. The size correction (after Kumagai and Oba) uses a static permittivity of 15.5.", "Where Co has a partly filled d or f shell, its levels are less sure, since r²SCAN misplaces such a shell.", "An electron that might trap itself beside it wasn't sought. Only the nearest neighbours are listed, so longer bonds may be left out."], "caution": "The crystal's structure or ground state is in some doubt; see the notes after the results.", "values": {"host_band_gap_eV": 1.36, "stable_charges": [0, -1], "transition_levels": [{"charges": "0/-1", "above_valence_band_eV": 0.78, "below_conduction_band_eV": 0.57}], "formation_energy_with_fermi_level_at_valence_band_top_eV": {"0": 0.98, "-1": 1.77}, "formation_energy_with_fermi_level_in_mid_gap_eV": 0.98, "growth_for_these_energies": {"favours_the_defect": "most", "chemical_potentials_from_elements_at_0_K_eV": {"Co": -0.24, "Sc": -4.31}, "in_equilibrium_with": ["solid CdSe from the Materials Project", "solid Co₃Se₄ from the Materials Project", "solid CoSe₂ from the Materials Project"]}, "unpaired_electrons": {"0": 0, "-1": 3}}, "structure": {"origin_choice": 2, "cell": {"a": 11.229}, "sites": [["Cd", "8a", 0.125, 0.125, 0.125], ["Sc", "16d", 0.5, 0.5, 0.5], ["Se", "32e", 0.2596, 0.2596, 0.2596]], "relaxed_in": "r²SCAN+rVV10", "starting_structure": "a calculated one from the Materials Project"}, "ground_state": {"method": "r²SCAN+rVV10", "program": "our DFT code", "energy_above_hull_meV_per_atom": 0, "magnetic_order": "none"}, "notes_on_the_results": {"notes": ["Aligned by the mean electrostatic potential, HSE06's valence-band top lies 0.23 eV below r²SCAN+rVV10's, and its conduction-band bottom 0.27 eV above r²SCAN+rVV10's, whose gap is 0.86 eV with the supercell's settings. Unless it is said below, a deep level stays put while those edges move, so its depth changes by that edge's shift.", "At a charge of 0, it has 6 Se at 2.46 Å, where Sc had 6 Se at 2.70 Å. At a charge of −1, with three unpaired electrons and 88% of the atoms' spin on one Co, it has 6 Se at 2.61 Å, where Sc had 6 Se at 2.70 Å.", "The remaining notes are on the crystal's structure and ground state.", "At its size, the gap in r²SCAN+rVV10 is typically 20 to 40% too narrow, by our tests, and can be under half the real one."]}, "run_times": {"this_property": ["Our DFT code, r²SCAN single point, 2 runs (14 atoms): 6 s (3×3×3 k-mesh) and 10 s (5×5×5 k-mesh) on 4 vCPUs (AMD EPYC).", "Our DFT code, r²SCAN single point with band energies, 2 runs (14 atoms, 4×4×4 k-mesh): 10 s (bands at 2 k-points) and 20 s (bands at 32 k-points) on 4 vCPUs (AMD EPYC).", "Our DFT code, HSE06 single point (14 atoms, 4×4×4 k-mesh): 33 s on 16 vCPUs (AMD EPYC 9R45).", "Our DFT code, r²SCAN single point with band energies (14 atoms, 4×4×4 k-mesh, bands at 4 k-points): 5 s on 4 vCPUs (AMD EPYC 9R45).", "Our DFT code, r²SCAN DFPT Γ-point phonons, permittivity and Born charges with their ground state (14 atoms, 4×4×4 k-mesh, 6×6×6 k-mesh for the density and further k-points of its own for the field's response): 2.4 min on 4 vCPUs (Intel Xeon 6975P-C).", "pydefect, finite-size charge corrections, 24 runs: 1 to 2 s each on 4 vCPUs, summing to 44 s.", "Its runs, timed or not, include those on the perfect crystal, and any on an element, but not those behind its hull of competing phases."]}}